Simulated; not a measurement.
{"material": "amorphous Ga₀.₉Al₀.₁O₁.₀₉N₀.₂₇ on GaN", "family": "amorphous insulators on GaN and silicon carbide", "design": {"channel": "GaN", "host": "Ga", "guest": "Al", "share": 0.1, "nitrogen": 0.2}, "what": "one cell of amorphous Ga₀.₉Al₀.₁O₁.₀₉N₀.₂₇", "formula": "Al5Ga47N14O57", "method": "Quenched from the melt with the learned potential PET-MAD, which also gave the vibrations, and relaxed with its cell in r²SCAN (our DFT code). The gap with vibrations is from one snapshot, so its difference from the gap at rest is noisy. A gap is at Γ. It passes over one filled level for every 20 anions, and up to as many empty ones that are spread over fewer than ten atoms. The optical permittivity is from r²SCAN in VASP.", "check_against_measurements": {"summary": "Barriers for holes were compared with 18 photoemission values from three groups, mostly of simple oxides on GaN. A change of insulator within one group's values was 0.63 eV off, against 1.03 eV for predicting no change, but among the metal oxides alone it was hardly better than predicting no change. Barriers for electrons failed the same check (1.6 eV off, no better than no change), and oxynitrides, the interface's own dipole and the other properties are unchecked.", "properties": {"barrier for holes": {"bar": "missed, with an error in a change of 0.63 eV, where 0.5 was allowed and predicting no change gives 1.03", "least_change_taken_as_resolved": "0.65 eV"}}, "failed": {"barrier for electrons": "an error in a change of 1.63 eV, against a bar of 0.50 and 1.60 for predicting no change"}}, "known_limit": "Against 12 measured cases on GaN and SiC, ten of this method's conduction edges were within about 0.8 eV, as often high as low. MgO's was about 3 eV too low, and that of an oxide of Al and Ti 1.5 eV too high. So a change in the barrier for electrons between insulators was no better than predicting none.", "caveats": ["By our own rule, a cell is partly crystallised if its cations' strongest Bragg peak is over half a perfect crystal's. Glassy ones have 0.15 to 0.4 of it, and some lie between.", "The hybrid's gaps of these glasses can miss those of real films by about 2 eV either way. Silica's is 9.9 eV against a measured 8.9 (Afanas'ev and Stesmans, 2000), and MgO's barriers on GaN are 2.3 eV for holes and 0.1 for electrons, against a measured 1.2 and 2.8 (Supardan and colleagues, 2019)."], "quench_ps": 15.3, "partly_crystallised": false, "density_g_cm3": 4.822, "optical_permittivity_zz": 3.727, "gap_ev": {"r2scan": 2.013, "hse06": 2.981, "dielectric_dependent_pbe0": 3.879, "dielectric_dependent_pbe0_with_vibrations": 3.832}, "cations": {"Al": {"anions_around": 4.0, "median_bond_angstrom": 1.8}, "Ga": {"anions_around": 4.128, "median_bond_angstrom": 1.892}}, "largest_force_left_ev_angstrom": 0.023, "structure_from_learned_potential": {"lattice_angstrom": [[11.596, 0.0, 0.0], [0.0, 11.596, 0.0], [0.0, 0.0, 11.596]], "sites_fractional": [["Ga", 0.0219, 0.7174, 0.1936], ["O", 0.3768, 0.0927, 0.5405], ["N", 0.6822, 0.1125, 0.8718], ["O", 0.8344, 0.9781, 0.4946], ["O", 0.721, 0.3938, 0.3672], ["O", 0.9045, 0.3094, 0.2271], ["O", 0.2951, 0.5612, 0.9893], ["Ga", 0.4149, 0.9088, 0.8735], ["N", 0.784, 0.4929, 0.049], ["Ga", 0.6613, 0.7421, 0.3096], ["O", 0.6874, 0.9096, 0.7134], ["N", 0.5479, 0.5154, 0.5304], ["N", 0.4248, 0.9122, 0.7157], ["N", 0.5613, 0.8543, 0.9252], ["Ga", 0.1981, 0.4261, 0.0092], ["O", 0.16, 0.471, 0.8556], ["Ga", 0.4245, 0.337, 0.8305], ["Ga", 0.4328, 0.5725, 0.0635], ["Ga", 0.2736, 0.7973, 0.0994], ["Ga", 0.3929, 0.3224, 0.1141], ["O", 0.9461, 0.483, 0.4313], ["Ga", 0.2533, 0.1242, 0.8871], ["Ga", 0.768, 0.1212, 0.4686], ["Ga", 0.8361, 0.9369, 0.6509], ["Ga", 0.5376, 0.5343, 0.6951], ["Ga", 0.8841, 0.2288, 0.6505], ["Ga", 0.5572, 0.7691, 0.0569], ["O", 0.8963, 0.2243, 0.4813], ["O", 0.2905, 0.8279, 0.9449], ["Ga", 0.4106, 0.8655, 0.3314], ["Ga", 0.4127, 0.041, 0.1177], ["Ga", 0.0557, 0.4695, 0.7404], ["O", 0.5375, 0.3106, 0.6889], ["O", 0.3355, 0.2082, 0.7749], ["Ga", 0.9141, 0.4427, 0.1303], ["Ga", 0.1772, 0.8279, 0.8274], ["Al", 0.1418, 0.877, 0.4551], ["O", 0.8996, 0.7955, 0.6636], ["O", 0.74, 0.6299, 0.3933], ["O", 0.1623, 0.9371, 0.5983], ["Ga", 0.8803, 0.92, 0.3474], ["O", 0.1092, 0.1716, 0.1679], ["Ga", 0.6307, 0.0177, 0.2651], ["N", 0.9384, 0.7749, 0.3193], ["Ga", 0.7969, 0.4605, 0.7391], ["O", 0.4055, 0.1834, 0.1811], ["Al", 0.2736, 0.5773, 0.8355], ["N", 0.7166, 0.1425, 0.3191], ["O", 0.5416, 0.7994, 0.5262], ["N", 0.0678, 0.9958, 0.3747], ["Ga", 0.0424, 0.2278, 0.0334], ["Ga", 0.3323, 0.9445, 0.5928], ["O", 0.9212, 0.7421, 0.07], ["Ga", 0.0844, 0.0427, 0.6965], ["Al", 0.5551, 0.8353, 0.6696], ["O", 0.0912, 0.3008, 0.3963], ["O", 0.5547, 0.3091, 0.9327], ["O", 0.0465, 0.388, 0.0511], ["O", 0.1045, 0.7359, 0.4794], ["Ga", 0.6806, 0.9453, 0.8727], ["O", 0.0802, 0.9339, 0.0849], ["O", 0.2543, 0.3857, 0.1738], ["Ga", 0.6162, 0.1685, 0.0112], ["Ga", 0.6563, 0.222, 0.7478], ["O", 0.4868, 0.0071, 0.337], ["O", 0.0239, 0.8043, 0.8717], ["O", 0.8001, 0.3031, 0.7766], ["O", 0.7747, 0.7099, 0.8933], ["Ga", 0.8206, 0.1753, 0.18], ["Al", 0.6367, 0.6592, 0.8548], ["Ga", 0.8543, 0.106, 0.8796], ["O", 0.3321, 0.6181, 0.5305], ["O", 0.7253, 0.1641, 0.6139], ["O", 0.3393, 0.9178, 0.1891], ["O", 0.6606, 0.5145, 0.7992], ["Ga", 0.7925, 0.6524, 0.0517], ["O", 0.3389, 0.3402, 0.553], ["O", 0.1733, 0.7086, 0.1711], ["Ga", 0.6276, 0.2799, 0.2922], ["O", 0.5767, 0.0311, 0.1097], ["Ga", 0.1871, 0.2767, 0.2644], ["N", 0.3907, 0.4885, 0.7611], ["O", 0.1438, 0.1648, 0.6002], ["Ga", 0.9604, 0.8786, 0.9992], ["O", 0.1181, 0.1968, 0.9037], ["O", 0.2546, 0.1646, 0.3566], ["O", 0.3757, 0.0504, 0.9612], ["Ga", 0.3063, 0.4816, 0.6155], ["O", 0.9959, 0.3462, 0.6532], ["Ga", 0.1825, 0.6725, 0.594], ["O", 0.5, 0.4423, 0.125], ["N", 0.218, 0.6966, 0.749], ["Ga", 0.2996, 0.203, 0.6223], ["N", 0.924, 0.0757, 0.724], ["O", 0.3238, 0.3237, 0.9691], ["Ga", 0.1149, 0.1379, 0.4422], ["O", 0.7794, 0.4607, 0.5869], ["O", 0.8938, 0.0304, 0.2173], ["N", 0.5025, 0.2747, 0.3891], ["O", 0.5597, 0.6939, 0.7309], ["N", 0.6764, 0.2635, 0.1297], ["O", 0.561, 0.617, 0.9779], ["O", 0.8348, 0.9518, 0.9342], ["O", 0.3013, 0.8744, 0.4444], ["Ga", 0.5023, 0.3507, 0.5267], ["Ga", 0.0573, 0.0232, 0.2125], ["Ga", 0.4103, 0.1449, 0.3854], ["Ga", 0.0629, 0.4092, 0.5135], ["O", 0.4984, 0.7273, 0.329], ["Al", 0.6977, 0.5044, 0.4734], ["O", 0.1821, 0.9932, 0.8129], ["N", 0.1459, 0.508, 0.6075], ["Ga", 0.9091, 0.7168, 0.7956], ["O", 0.958, 0.566, 0.2206], ["O", 0.9246, 0.5538, 0.7805], ["Ga", 0.6495, 0.406, 0.0463], ["Ga", 0.9066, 0.6275, 0.3688], ["Ga", 0.8753, 0.3475, 0.3793], ["O", 0.8938, 0.1757, 0.0201], ["O", 0.6791, 0.7245, 0.1482], ["Ga", 0.4763, 0.6632, 0.4831], ["O", 0.7114, 0.8911, 0.3132], ["O", 0.419, 0.7194, 0.1205]]}, "structure_after_r2scan": {"lattice_angstrom": [[11.663, -0.029, 0.008], [-0.029, 11.524, 0.179], [0.008, 0.179, 11.583]], "sites_fractional": [["Ga", 0.0231, 0.7221, 0.1911], ["O", 0.3764, 0.0936, 0.5394], ["N", 0.6818, 0.1138, 0.8721], ["O", 0.8319, 0.9764, 0.4953], ["O", 0.7223, 0.3946, 0.3672], ["O", 0.9038, 0.3104, 0.2279], ["O", 0.2978, 0.5594, 0.9859], ["Ga", 0.4133, 0.9134, 0.8769], ["N", 0.7845, 0.4935, 0.0498], ["Ga", 0.6642, 0.7416, 0.3058], ["O", 0.6848, 0.9112, 0.7138], ["N", 0.5499, 0.5161, 0.5295], ["N", 0.4237, 0.9133, 0.7194], ["N", 0.5579, 0.861, 0.9294], ["Ga", 0.1993, 0.4249, 0.0092], ["O", 0.1626, 0.4683, 0.8541], ["Ga", 0.4224, 0.3341, 0.8311], ["Ga", 0.434, 0.568, 0.0599], ["Ga", 0.2797, 0.7912, 0.1036], ["Ga", 0.3923, 0.3181, 0.1132], ["O", 0.946, 0.4836, 0.4329], ["Ga", 0.2499, 0.1259, 0.8892], ["Ga", 0.7676, 0.121, 0.4693], ["Ga", 0.8348, 0.9371, 0.6533], ["Ga", 0.5405, 0.5283, 0.6949], ["Ga", 0.8843, 0.2278, 0.6485], ["Ga", 0.5585, 0.7653, 0.0553], ["O", 0.8965, 0.2232, 0.4809], ["O", 0.29, 0.8274, 0.9479], ["Ga", 0.4141, 0.8665, 0.3409], ["Ga", 0.413, 0.0382, 0.1195], ["Ga", 0.0577, 0.4671, 0.7401], ["O", 0.5385, 0.3125, 0.6876], ["O", 0.3331, 0.2087, 0.7739], ["Ga", 0.9158, 0.4447, 0.1294], ["Ga", 0.1801, 0.8275, 0.8278], ["Al", 0.1409, 0.8801, 0.4584], ["O", 0.8946, 0.7934, 0.6632], ["O", 0.7421, 0.6311, 0.3942], ["O", 0.1612, 0.9372, 0.6014], ["Ga", 0.8782, 0.9202, 0.3489], ["O", 0.1072, 0.1741, 0.1675], ["Ga", 0.6295, 0.02, 0.2676], ["N", 0.9377, 0.7775, 0.3151], ["Ga", 0.8014, 0.4571, 0.7393], ["O", 0.4028, 0.1788, 0.1853], ["Al", 0.2758, 0.5758, 0.8324], ["N", 0.7158, 0.1438, 0.3205], ["O", 0.5258, 0.8071, 0.529], ["N", 0.0664, 0.9986, 0.3767], ["Ga", 0.0393, 0.2296, 0.0317], ["Ga", 0.3319, 0.9432, 0.5946], ["O", 0.9233, 0.7412, 0.0655], ["Ga", 0.0831, 0.0425, 0.6978], ["Al", 0.5521, 0.8365, 0.6723], ["O", 0.0904, 0.3045, 0.3952], ["O", 0.5503, 0.3078, 0.9346], ["O", 0.0466, 0.3902, 0.0503], ["O", 0.1026, 0.7372, 0.4806], ["Ga", 0.68, 0.9462, 0.8727], ["O", 0.0743, 0.9332, 0.0893], ["O", 0.256, 0.3867, 0.1708], ["Ga", 0.617, 0.1686, 0.0108], ["Ga", 0.6563, 0.2215, 0.7447], ["O", 0.4869, 0.0096, 0.3402], ["O", 0.025, 0.8078, 0.8681], ["O", 0.8027, 0.2979, 0.7771], ["O", 0.7757, 0.7091, 0.8915], ["Ga", 0.8192, 0.1781, 0.1807], ["Al", 0.6431, 0.6505, 0.8521], ["Ga", 0.8523, 0.1107, 0.8788], ["O", 0.333, 0.6189, 0.529], ["O", 0.7244, 0.1659, 0.6124], ["O", 0.3446, 0.9106, 0.1926], ["O", 0.6644, 0.5079, 0.7991], ["Ga", 0.7941, 0.6534, 0.0522], ["O", 0.3399, 0.3414, 0.5505], ["O", 0.1727, 0.7031, 0.1689], ["Ga", 0.629, 0.2821, 0.2916], ["O", 0.5755, 0.0333, 0.1122], ["Ga", 0.1834, 0.2791, 0.2629], ["N", 0.3916, 0.487, 0.7594], ["O", 0.1439, 0.1664, 0.5999], ["Ga", 0.9614, 0.881, 0.9952], ["O", 0.1143, 0.1962, 0.9033], ["O", 0.2528, 0.1683, 0.3577], ["O", 0.3725, 0.0523, 0.9644], ["Ga", 0.3074, 0.4802, 0.6144], ["O", 0.9955, 0.3463, 0.6531], ["Ga", 0.1852, 0.6729, 0.593], ["O", 0.5005, 0.4372, 0.1235], ["N", 0.2192, 0.6982, 0.748], ["Ga", 0.2998, 0.2016, 0.6207], ["N", 0.9231, 0.0745, 0.7233], ["O", 0.3211, 0.318, 0.9693], ["Ga", 0.1143, 0.1393, 0.4429], ["O", 0.7784, 0.4561, 0.5879], ["O", 0.892, 0.034, 0.2197], ["N", 0.5015, 0.2788, 0.3854], ["O", 0.5651, 0.6911, 0.7301], ["N", 0.6771, 0.2629, 0.1283], ["O", 0.5641, 0.6145, 0.9763], ["O", 0.8341, 0.9533, 0.934], ["O", 0.2992, 0.877, 0.4472], ["Ga", 0.5015, 0.3515, 0.5232], ["Ga", 0.0537, 0.0244, 0.2141], ["Ga", 0.4087, 0.1481, 0.3812], ["Ga", 0.0645, 0.4103, 0.513], ["O", 0.5029, 0.7292, 0.3306], ["Al", 0.6991, 0.5028, 0.4731], ["O", 0.1825, 0.995, 0.8145], ["N", 0.1481, 0.5066, 0.6071], ["Ga", 0.9122, 0.7155, 0.797], ["O", 0.9566, 0.5675, 0.2195], ["O", 0.9274, 0.5517, 0.7797], ["Ga", 0.65, 0.4066, 0.0451], ["Ga", 0.9071, 0.6283, 0.3665], ["Ga", 0.8767, 0.3493, 0.3787], ["O", 0.8912, 0.1794, 0.0186], ["O", 0.681, 0.7231, 0.1467], ["Ga", 0.4778, 0.6638, 0.4849], ["O", 0.711, 0.8915, 0.313], ["O", 0.4222, 0.7116, 0.1205]]}, "run_times": ["r²SCAN and HSE06 on the channel's crystal in our DFT code (4 atoms): 11 s on 16 vCPUs (Intel Xeon).", "melt, quench and vibrations of the glass with PET-MAD, 6 runs (123 atoms): 2,472 to 3,175 s each on 4 vCPUs (AMD EPYC).", "r²SCAN relaxation of the glass in our DFT code, 6 runs (123 atoms): 132 to 253 s each on 16 vCPUs (AMD EPYC, Intel Xeon).", "levels of the glass in our DFT code, once with HSE06 and twice with dielectric-dependent PBE0, 6 runs (123 atoms): 309 to 691 s each on 16 vCPUs (AMD EPYC, Intel Xeon).", "melt and quench of the insulator on the channel with PET-MAD, 10 runs (311 atoms): 1,195 to 1,805 s each on 16 vCPUs (AMD EPYC, Intel Xeon).", "r²SCAN relaxation of the stack in our DFT code, 10 runs (401 atoms): 343 to 696 s each on 16 vCPUs (AMD EPYC, Intel Xeon)."]}